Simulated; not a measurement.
{"formula": "Ba5Ag2", "space_group": "C2/c", "property": "surface energy and work function", "of": {"face": "(0 0 1)", "termination": "BaAg, with Ba at 0.89 Å beneath it as cut"}, "method": {"name": "r²SCAN on a slab", "program": "dft", "known_error": "In our r²SCAN tests on four faces of Fe and Ni, work functions were 0.25 to 1.0 eV too low, and Fe's mean surface energy matched measurement; other magnets' are untested."}, "notes": ["The slab was started in the crystal's magnetic order, and no other was tried at the face.", "The surface stress is rough: in our test on one face of a metal, it went from 0.8 to 1.9 N/m with the mesh and the thickness.", "The cut breaks 7.7 Ba–Ag (3.44 to 3.51 Å) and 7.7 Ba–Ba (4.30 to 4.44 Å) bonds per nm², for the two new faces together.", "The slab is bare and stoichiometric. A learned potential (PET-OMat) chose its cut and starting positions, from which r²SCAN relaxed it. A reconstruction may have been missed, and no other thickness was tried.", "The remaining notes are on the crystal's structure and ground state.", "r²SCAN can give a metal moments that are too large, or that the real one lacks, and can choose the wrong order."], "caution": "Some of these results are doubtful; see the notes after them.", "structure": {"cell": {"a": 19.852, "b": 7.871, "c": 8.698, "beta": 97.5}, "sites": [["Ba", "4e", 0, 0.0736, 0.25], ["Ba", "8f", 0.0942, 0.3999, 0.9214], ["Ba", "8f", 0.2151, 0.075, 0.3171], ["Ag", "8f", 0.1094, 0.1981, 0.5802]], "relaxed_in": "r²SCAN", "starting_structure": "a calculated one from the Alexandria database", "slab": {"atoms": 28, "thickness_A": 17.2, "surface_cell": {"a": 7.87, "b": 10.68, "gamma": 68.4}}}, "values": {"surface_energy_J_per_m2": 0.39, "work_function_eV": 2.44, "tensile_surface_stress_averaged_over_directions_N_per_m": 0.3, "outer_atoms_move_out_from_slab_middle_A": {"Ag": -0.32, "Ba": -0.09}}, "ground_state": {"method": "r²SCAN", "program": "dft", "energy_above_hull_meV_per_atom": 4, "magnetic_order": "ferromagnetic", "kind_of_order_is_decided_in_this_method": false}, "notes_on_the_results": {"notes": ["The atoms of so soft a crystal can stay where the learned potential left them, with forces under the limit, so the outer atoms' moves are unsure.", "The remaining notes are on the crystal's structure and ground state.", "The magnetic order is undecided, since the lowest states are too close to rank with confidence."]}, "run_times": {"this_property": ["The learned potential PET-OMat, first guess at the structure, which DFT may not use (14 atoms): 6 s on 4 vCPUs (Intel Xeon).", "The learned potential PET-OMat, screening and relaxations of candidate slabs, 3 runs (at most 96 atoms): from 35 s (1 face) to 3.5 min (14 faces) on 16 vCPUs, summing to 5.0 min.", "r²SCAN relaxation in a fixed cell, 5 runs (spin-polarised, cell with vacuum): from 5.0 min (28 atoms, 25 k-points, 5 steps) to 23 min (56 atoms, 15 k-points, 6 steps) on 16 vCPUs, summing to 60 min.", "r²SCAN single point, 9 runs (spin-polarised): from 1.8 min (14 atoms, 7×7×7 k-mesh) to 18 min (28 atoms, 42 k-points, cell with vacuum) on 16 vCPUs, summing to 56 min.", "Together these used 32 vCPU-hours.", "These runs were for 5 cuts of its faces together."]}}